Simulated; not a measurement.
{"formula": "NaPbCu2Cl6", "space_group": "P1", "property": "Bader charges", "method": {"name": "r²SCAN+U+rVV10 (U = 3 eV on Cu), with Bader's analysis of the density", "program": "our DFT code", "known_error": "In our tests on over 100 crystals, our DFT code's and VASP's mean charges of an element differed by 0.01 e in the median, and by about 0.3 e at most, in perchlorates, where our DFT code's match a calculation with all the electrons."}, "notes": ["A Bader charge is not an oxidation state: in a salt it's usually smaller, and in an alloy it also counts how the atoms share the space.", "Our own script averages the atoms' charges, and gives any maximum of the density on a bond between two like atoms of a non-metal or metalloid to those atoms.", "Electrons between the atoms, as in an electride, count as an atom's unless the density has a maximum there.", "The values leave out spin–orbit coupling.", "The remaining notes are on the crystal's structure and ground state.", "r²SCAN+U+rVV10 can choose the wrong magnetic order, or give one to a crystal that really has none."], "caution": "The crystal's structure or ground state is in some doubt; see the notes after the results.", "structure": {"cell": {"a": 6.798, "b": 6.637, "c": 6.8, "alpha": 60.68, "beta": 62.94, "gamma": 60.62}, "sites": [["Na", "1a", 0, 0, 0], ["Pb", "1a", 0.4991, 0.5051, 0.4997], ["Cu", "1a", 0.1983, 0.2151, 0.3762], ["Cu", "1a", 0.713, 0.7199, 0.8672], ["Cl", "1a", 0.0585, 0.8885, 0.6138], ["Cl", "1a", 0.3299, 0.5448, 0.1576], ["Cl", "1a", 0.4487, 0.0375, 0.6369], ["Cl", "1a", 0.5704, 0.9436, 0.1128], ["Cl", "1a", 0.8515, 0.4666, 0.6576], ["Cl", "1a", 0.9372, 0.3666, 0.1404]], "relaxed_in": "r²SCAN+U+rVV10 (U = 3 eV on Cu)", "starting_structure": "a calculated one from the Alexandria database"}, "values": {"mean_charges_e": {"Na": 0.89, "Pb": 1.36, "Cu": 0.85, "Cl": -0.66}, "mean_basin_volumes_Å3": {"Na": 9.9, "Pb": 24.5, "Cu": 11.5, "Cl": 27.6}}, "ground_state": {"method": "r²SCAN+U+rVV10", "program": "our DFT code", "energy_above_hull_meV_per_atom": 41, "magnetic_order": "ferromagnetic", "kind_of_order_is_decided_in_this_method": false}, "notes_on_the_results": {"notes": ["The remaining notes are on the crystal's structure and ground state.", "The crystal's relaxation moved far from the starting structure.", "The magnetic order is undecided, since the lowest states are too close to rank with confidence.", "The crystal comes out as a metal with its U, which suits insulators: a U favours moments, and an order of charges or orbitals that would open a gap can be missed."]}, "run_times": {"this_property": ["Our DFT code, r²SCAN+U+rVV10 single point with Bader charges (10 atoms, 448 k-points, spin-polarised): 2.8 min on 16 vCPUs (Intel Xeon)."]}}